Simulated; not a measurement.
{"formula": "TaCr2Pt8", "space_group": "Immm", "property": "magnetic ground state among collinear orders", "method": {"name": "r²SCAN", "program": "dft", "known_error": "On metals of V to Ni other than oxides and halides in our tests, it told rightly whether a magnet has a net moment or is an antiferromagnet in 82 of 96, made strong magnets' net moments 14% too large on average, and gave moments to 13 of 22 that have no magnetic order. Its competing phases and elements may have used any of our builds. Put on one zero, their energies agreed within 0.13 meV per atom in nine of ten, but about one magnetic run in fifty ended in another state."}, "notes": ["The moments are spins alone, and a site's is that within a sphere whose radius is about 0.4 of its atom's shortest bond.", "The values with spin–orbit coupling rest on a further run, with no atom moved and the spins started along c. All the others leave it out.", "r²SCAN puts the magnetic metals Cr, Fe and Co too low in energy beside many of their compounds, so one that has been made can seem unstable, most of all where that element is among its competing phases.", "Plain r²SCAN's moments in the antiferromagnetic metals that we tested were about right where the measured ones are large, but 1 to 2 μB too high where those are about 2 μB or less. Plain r²SCAN also gives moments, small or large, to many metals that have no magnetic order."], "caution": "Some of these results are doubtful; see the notes after them.", "structure": {"cell": {"a": 3.862, "b": 7.692, "c": 11.73}, "sites": [["Ta", "2a", 0, 0, 0], ["Cr", "4i", 0, 0, 0.3376], ["Pt", "4h", 0, 0.2336, 0.5], ["Pt", "4j", 0.5, 0, 0.1628], ["Pt", "8l", 0, 0.2574, 0.1651]], "relaxed_in": "r²SCAN", "starting_structure": "a calculated one from the Alexandria database"}, "values": {"magnetic_order": "antiferromagnetic", "kind_of_order_is_decided_in_this_method": true, "net_moment_μB_per_formula_unit": 0.0, "site_moments_μB": {"Cr": [2.99, -2.99]}, "with_spin_orbit": {"sizes_of_spin_moments_μB": {"Cr": 2.99}}, "without_it_on_the_same_k_points": {"sizes_of_spin_moments_μB": {"Cr": 3.0}}, "list_of_orders": [{"order": "the ground state's order (spins opposed in 1/3 of the Cr–Cr pairs at 3.89 Å and none at 4.71 Å)", "energy_meV_per_magnetic_atom": -40}, {"order": "spins opposed in 1/3 of the Cr–Cr pairs at 3.89 Å and all at 4.71 Å", "energy_meV_per_magnetic_atom": -36}, {"order": "spins opposed in 2/3 of the Cr–Cr pairs at 3.89 Å and half at 4.71 Å", "energy_meV_per_magnetic_atom": -29}, {"order": "spins opposed in 1/3 of the Cr–Cr pairs at 3.89 Å and half at 4.71 Å", "energy_meV_per_magnetic_atom": -17.6}, {"order": "spins opposed in all of the Cr–Cr pairs at 3.89 Å and half at 4.71 Å", "energy_meV_per_magnetic_atom": -11.7}, {"order": "parallel spins", "energy_meV_per_magnetic_atom": 0}]}, "ground_state": {"method": "r²SCAN", "program": "dft", "energy_above_hull_meV_per_atom": 92}, "notes_on_the_results": {"notes": ["By their coarse meshes of k-points, the list's energies can be several meV off.", "Spins are opposed in all of the Cr–Cr pairs at 3.81 Å and in none at 3.86 Å. The spins form (001) layers 2.0 to 3.8 Å apart, two up and two down.", "This is the lowest state found from nine collinear starts. The list's distances and energies, per Cr, are from rougher runs with fewer k-points, on the structure relaxed from parallel spins. With the two compared states relaxed and with the full k-points, this state lies 47 meV per Cr below parallel spins. The list leaves out further states, from −15.8 up."]}}